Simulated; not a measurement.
{"material": "amorphous Y₀.₇Ga₀.₃O₁.₅ on GaN", "family": "amorphous insulators on GaN and silicon carbide", "design": {"channel": "GaN", "host": "Y", "guest": "Ga", "share": 0.3, "nitrogen": 0}, "what": "one periodic stack of amorphous Y₀.₇Ga₀.₃O₁.₅ and GaN(0001), with two interfaces", "formula": "Ga133Y31H18N120O75", "method": "Quenched from the melt with the learned potential PET-MAD, and partly relaxed in r²SCAN with the channel's inner planes held. The barriers use this stack's line-up, HSE06 edges for the channel, and dielectric-dependent PBE0 edges for the vibrating glass. The channel is two mirrored halves, whose backs are capped with hydrogen and face each other across a gap.", "check_against_measurements": {"summary": "Barriers for holes were compared with 18 photoemission values from three groups, mostly of simple oxides on GaN. A change of insulator within one group's values was 0.63 eV off, against 1.03 eV for predicting no change, but among the metal oxides alone it was hardly better than predicting no change. Barriers for electrons failed the same check (1.6 eV off, no better than no change), and oxynitrides, the interface's own dipole and the other properties are unchecked.", "properties": {"barrier for holes": {"bar": "missed, with an error in a change of 0.63 eV, where 0.5 was allowed and predicting no change gives 1.03", "least_change_taken_as_resolved": "0.65 eV"}}, "failed": {"barrier for electrons": "an error in a change of 1.63 eV, against a bar of 0.50 and 1.60 for predicting no change"}}, "known_limit": "Against 12 measured cases on GaN and SiC, ten of this method's conduction edges were within about 0.8 eV, as often high as low. MgO's was about 3 eV too low, and that of an oxide of Al and Ti 1.5 eV too high. So a change in the barrier for electrons between insulators was no better than predicting none.", "caveats": ["By our own rule, a cell is partly crystallised if its cations' strongest Bragg peak is over half a perfect crystal's. Glassy ones have 0.15 to 0.4 of it, and some lie between.", "The hybrid's gaps of these glasses can miss those of real films by about 2 eV either way. Silica's is 9.9 eV against a measured 8.9 (Afanas'ev and Stesmans, 2000), and MgO's barriers on GaN are 2.3 eV for holes and 0.1 for electrons, against a measured 1.2 and 2.8 (Supardan and colleagues, 2019)."], "quench_ps": 13.8, "partly_crystallised": false, "strongest_bragg_peak_of_the_cations": 0.39, "barriers_ev": {"electrons": 1.185, "holes": 1.193}, "r2scan_gap_at_one_k_point_ev": 2.242, "largest_force_left_ev_angstrom": 0.106, "structure_from_learned_potential": {"lattice_angstrom": [[9.567, 5.524, 0.0], [-9.567, 5.524, 0.0], [0.0, 0.0, 46.075]], "sites_fractional": [["Ga", 0.0031, 0.5014, 0.6104], ["Ga", 0.1701, 0.8334, 0.6075], ["Ga", 0.0051, 0.0037, 0.6037], ["Ga", 0.1704, 0.3341, 0.6093], ["Ga", 0.3357, 0.6693, 0.6116], ["Ga", 0.3365, 0.1661, 0.6089], ["Ga", 0.5044, 0.5016, 0.6059], ["Ga", 0.6705, 0.8368, 0.6084], ["Ga", 0.5004, 0.9985, 0.6075], ["Ga", 0.6683, 0.3349, 0.6124], ["Ga", 0.8374, 0.6691, 0.6068], ["Ga", 0.8377, 0.1659, 0.611], ["N", 0.1692, 0.6653, 0.5954], ["N", 0.3344, 0.9999, 0.5941], ["N", 0.1741, 0.1723, 0.594], ["N", 0.3358, 0.5023, 0.5954], ["N", 0.5017, 0.8311, 0.5951], ["N", 0.5038, 0.3328, 0.5953], ["N", 0.6719, 0.6702, 0.5944], ["N", 0.8352, 0.0023, 0.5936], ["N", 0.6703, 0.1701, 0.5968], ["N", 0.8347, 0.4996, 0.5962], ["N", 0.0032, 0.8318, 0.5936], ["N", 0.0032, 0.3352, 0.5963], ["Ga", 0.1672, 0.6658, 0.553], ["Ga", 0.3334, 0.0001, 0.5522], ["Ga", 0.1689, 0.1688, 0.552], ["Ga", 0.3329, 0.5007, 0.5529], ["Ga", 0.4995, 0.8322, 0.5528], ["Ga", 0.5009, 0.3325, 0.5528], ["Ga", 0.6676, 0.6678, 0.552], ["Ga", 0.8325, 0.0007, 0.552], ["Ga", 0.6677, 0.1679, 0.5537], ["Ga", 0.8332, 0.4989, 0.5531], ["Ga", 0.0006, 0.8324, 0.5515], ["Ga", 0.0002, 0.3333, 0.5534], ["N", 0.0, 0.5, 0.5387], ["N", 0.1667, 0.8333, 0.5387], ["N", 0.0, 0.0, 0.5387], ["N", 0.1667, 0.3333, 0.5387], ["N", 0.3333, 0.6667, 0.5387], ["N", 0.3333, 0.1667, 0.5387], ["N", 0.5, 0.5, 0.5387], ["N", 0.6667, 0.8333, 0.5387], ["N", 0.5, 0.0, 0.5387], ["N", 0.6667, 0.3333, 0.5387], ["N", 0.8333, 0.6667, 0.5387], ["N", 0.8333, 0.1667, 0.5387], ["Ga", 0.0, 0.5, 0.4962], ["Ga", 0.1667, 0.8333, 0.4962], ["Ga", 0.0, 0.0, 0.4962], ["Ga", 0.1667, 0.3333, 0.4962], ["Ga", 0.3333, 0.6667, 0.4962], ["Ga", 0.3333, 0.1667, 0.4962], ["Ga", 0.5, 0.5, 0.4962], ["Ga", 0.6667, 0.8333, 0.4962], ["Ga", 0.5, 0.0, 0.4962], ["Ga", 0.6667, 0.3333, 0.4962], ["Ga", 0.8333, 0.6667, 0.4962], ["Ga", 0.8333, 0.1667, 0.4962], ["N", 0.1667, 0.6667, 0.4823], ["N", 0.3333, 1.0, 0.4823], ["N", 0.1667, 0.1667, 0.4823], ["N", 0.3333, 0.5, 0.4823], ["N", 0.5, 0.8333, 0.4823], ["N", 0.5, 0.3333, 0.4823], ["N", 0.6667, 0.6667, 0.4823], ["N", 0.8333, 1.0, 0.4823], ["N", 0.6667, 0.1667, 0.4823], ["N", 0.8333, 0.5, 0.4823], ["N", 0.0, 0.8333, 0.4823], ["N", 1.0, 0.3333, 0.4823], ["Ga", 0.1667, 0.6667, 0.4398], ["Ga", 0.3333, 1.0, 0.4398], ["Ga", 0.1667, 0.1667, 0.4398], ["Ga", 0.3333, 0.5, 0.4398], ["Ga", 0.5, 0.8333, 0.4398], ["Ga", 0.5, 0.3333, 0.4398], ["Ga", 0.6667, 0.6667, 0.4398], ["Ga", 0.8333, 1.0, 0.4398], ["Ga", 0.6667, 0.1667, 0.4398], ["Ga", 0.8333, 0.5, 0.4398], ["Ga", 0.0, 0.8333, 0.4398], ["Ga", 1.0, 0.3333, 0.4398], ["N", 0.0, 0.5, 0.426], ["N", 0.1667, 0.8333, 0.426], ["N", 0.0, 0.0, 0.426], ["N", 0.1667, 0.3333, 0.426], ["N", 0.3333, 0.6667, 0.426], ["N", 0.3333, 0.1667, 0.426], ["N", 0.5, 0.5, 0.426], ["N", 0.6667, 0.8333, 0.426], ["N", 0.5, 0.0, 0.426], ["N", 0.6667, 0.3333, 0.426], ["N", 0.8333, 0.6667, 0.426], ["N", 0.8333, 0.1667, 0.426], ["Ga", 0.0, 0.5, 0.3835], ["Ga", 0.1667, 0.8333, 0.3835], ["Ga", 0.0, 0.0, 0.3835], ["Ga", 0.1667, 0.3333, 0.3835], ["Ga", 0.3333, 0.6667, 0.3835], ["Ga", 0.3333, 0.1667, 0.3835], ["Ga", 0.5, 0.5, 0.3835], ["Ga", 0.6667, 0.8333, 0.3835], ["Ga", 0.5, 0.0, 0.3835], ["Ga", 0.6667, 0.3333, 0.3835], ["Ga", 0.8333, 0.6667, 0.3835], ["Ga", 0.8333, 0.1667, 0.3835], ["N", 0.1667, 0.6667, 0.3696], ["N", 0.3333, 1.0, 0.3696], ["N", 0.1667, 0.1667, 0.3696], ["N", 0.3333, 0.5, 0.3696], ["N", 0.5, 0.8333, 0.3696], ["N", 0.5, 0.3333, 0.3696], ["N", 0.6667, 0.6667, 0.3696], ["N", 0.8333, 1.0, 0.3696], ["N", 0.6667, 0.1667, 0.3696], ["N", 0.8333, 0.5, 0.3696], ["N", 0.0, 0.8333, 0.3696], ["N", 1.0, 0.3333, 0.3696], ["H", 0.3333, 1.0, 0.3474], ["H", 0.1667, 0.1667, 0.3474], ["H", 0.3333, 0.5, 0.3474], ["H", 0.5, 0.8333, 0.3474], ["H", 0.6667, 0.6667, 0.3474], ["H", 0.6667, 0.1667, 0.3474], ["H", 0.8333, 0.5, 0.3474], ["H", 0.0, 0.8333, 0.3474], ["H", 1.0, 0.3333, 0.3474], ["Ga", 0.9964, 0.5005, 0.9971], ["Ga", 0.1661, 0.8327, 0.9982], ["Ga", 0.9985, 0.0009, 0.9999], ["Ga", 0.1677, 0.3398, 0.9992], ["Ga", 0.336, 0.6664, 0.998], ["Ga", 0.3364, 0.168, 0.0015], ["Ga", 0.5022, 0.502, 0.9994], ["Ga", 0.6608, 0.8298, 0.0012], ["Ga", 0.4982, 0.9985, 0.0001], ["Ga", 0.6721, 0.3356, 0.0035], ["Ga", 0.8335, 0.6712, 0.0], ["Ga", 0.8312, 0.1645, 0.002], ["N", 0.1675, 0.6658, 0.0118], ["N", 0.3315, 0.9987, 0.0136], ["N", 0.1674, 0.1697, 0.0127], ["N", 0.3363, 0.5025, 0.0133], ["N", 0.4956, 0.8322, 0.0144], ["N", 0.5016, 0.3352, 0.0143], ["N", 0.6651, 0.6653, 0.0145], ["N", 0.8315, 0.9963, 0.0143], ["N", 0.6639, 0.1643, 0.015], ["N", 0.8366, 0.5056, 0.0143], ["N", 0.0029, 0.8368, 0.0135], ["N", 0.9989, 0.3362, 0.0135], ["Ga", 0.1669, 0.6664, 0.0551], ["Ga", 0.3329, 0.9991, 0.0562], ["Ga", 0.1665, 0.1673, 0.0559], ["Ga", 0.3341, 0.5009, 0.0559], ["Ga", 0.4989, 0.8327, 0.0564], ["Ga", 0.5001, 0.3341, 0.0567], ["Ga", 0.6665, 0.6661, 0.0565], ["Ga", 0.8332, 0.9991, 0.0566], ["Ga", 0.666, 0.1656, 0.057], ["Ga", 0.8352, 0.5017, 0.0565], ["Ga", 0.0008, 0.8338, 0.056], ["Ga", 0.0003, 0.3348, 0.0559], ["N", 0.0, 0.5, 0.0703], ["N", 0.1667, 0.8333, 0.0703], ["N", 0.0, 0.0, 0.0703], ["N", 0.1667, 0.3333, 0.0703], ["N", 0.3333, 0.6667, 0.0703], ["N", 0.3333, 0.1667, 0.0703], ["N", 0.5, 0.5, 0.0703], ["N", 0.6667, 0.8333, 0.0703], ["N", 0.5, 0.0, 0.0703], ["N", 0.6667, 0.3333, 0.0703], ["N", 0.8333, 0.6667, 0.0703], ["N", 0.8333, 0.1667, 0.0703], ["Ga", 0.0, 0.5, 0.1127], ["Ga", 0.1667, 0.8333, 0.1127], ["Ga", 0.0, 0.0, 0.1127], ["Ga", 0.1667, 0.3333, 0.1127], ["Ga", 0.3333, 0.6667, 0.1127], ["Ga", 0.3333, 0.1667, 0.1127], ["Ga", 0.5, 0.5, 0.1127], ["Ga", 0.6667, 0.8333, 0.1127], ["Ga", 0.5, 0.0, 0.1127], ["Ga", 0.6667, 0.3333, 0.1127], ["Ga", 0.8333, 0.6667, 0.1127], ["Ga", 0.8333, 0.1667, 0.1127], ["N", 0.1667, 0.6667, 0.1266], ["N", 0.3333, 1.0, 0.1266], ["N", 0.1667, 0.1667, 0.1266], ["N", 0.3333, 0.5, 0.1266], ["N", 0.5, 0.8333, 0.1266], ["N", 0.5, 0.3333, 0.1266], ["N", 0.6667, 0.6667, 0.1266], ["N", 0.8333, 1.0, 0.1266], ["N", 0.6667, 0.1667, 0.1266], ["N", 0.8333, 0.5, 0.1266], ["N", 0.0, 0.8333, 0.1266], ["N", 1.0, 0.3333, 0.1266], ["Ga", 0.1667, 0.6667, 0.1691], ["Ga", 0.3333, 1.0, 0.1691], ["Ga", 0.1667, 0.1667, 0.1691], ["Ga", 0.3333, 0.5, 0.1691], ["Ga", 0.5, 0.8333, 0.1691], ["Ga", 0.5, 0.3333, 0.1691], ["Ga", 0.6667, 0.6667, 0.1691], ["Ga", 0.8333, 1.0, 0.1691], ["Ga", 0.6667, 0.1667, 0.1691], ["Ga", 0.8333, 0.5, 0.1691], ["Ga", 0.0, 0.8333, 0.1691], ["Ga", 1.0, 0.3333, 0.1691], ["N", 0.0, 0.5, 0.183], ["N", 0.1667, 0.8333, 0.183], ["N", 0.0, 0.0, 0.183], ["N", 0.1667, 0.3333, 0.183], ["N", 0.3333, 0.6667, 0.183], ["N", 0.3333, 0.1667, 0.183], ["N", 0.5, 0.5, 0.183], ["N", 0.6667, 0.8333, 0.183], ["N", 0.5, 0.0, 0.183], ["N", 0.6667, 0.3333, 0.183], ["N", 0.8333, 0.6667, 0.183], ["N", 0.8333, 0.1667, 0.183], ["Ga", 0.0, 0.5, 0.2255], ["Ga", 0.1667, 0.8333, 0.2255], ["Ga", 0.0, 0.0, 0.2255], ["Ga", 0.1667, 0.3333, 0.2255], ["Ga", 0.3333, 0.6667, 0.2255], ["Ga", 0.3333, 0.1667, 0.2255], ["Ga", 0.5, 0.5, 0.2255], ["Ga", 0.6667, 0.8333, 0.2255], ["Ga", 0.5, 0.0, 0.2255], ["Ga", 0.6667, 0.3333, 0.2255], ["Ga", 0.8333, 0.6667, 0.2255], ["Ga", 0.8333, 0.1667, 0.2255], ["N", 0.1667, 0.6667, 0.2394], ["N", 0.3333, 1.0, 0.2394], ["N", 0.1667, 0.1667, 0.2394], ["N", 0.3333, 0.5, 0.2394], ["N", 0.5, 0.8333, 0.2394], ["N", 0.5, 0.3333, 0.2394], ["N", 0.6667, 0.6667, 0.2394], ["N", 0.8333, 1.0, 0.2394], ["N", 0.6667, 0.1667, 0.2394], ["N", 0.8333, 0.5, 0.2394], ["N", 0.0, 0.8333, 0.2394], ["N", 1.0, 0.3333, 0.2394], ["H", 0.3333, 1.0, 0.2615], ["H", 0.1667, 0.1667, 0.2615], ["H", 0.3333, 0.5, 0.2615], ["H", 0.5, 0.8333, 0.2615], ["H", 0.6667, 0.6667, 0.2615], ["H", 0.6667, 0.1667, 0.2615], ["H", 0.8333, 0.5, 0.2615], ["H", 0.0, 0.8333, 0.2615], ["H", 1.0, 0.3333, 0.2615], ["Y", 0.0692, 0.3272, 0.8099], ["Ga", 0.3595, 0.9585, 0.8858], ["O", 0.4161, 0.7841, 0.7979], ["O", 0.745, 0.0307, 0.759], ["O", 0.1884, 0.336, 0.6503], ["O", 0.4913, 0.6041, 0.8902], ["Y", 0.6283, 0.2829, 0.7028], ["O", 0.3472, 0.6676, 0.956], ["O", 0.8715, 0.6855, 0.8339], ["O", 0.3168, 0.0027, 0.7884], ["O", 0.1093, 0.9818, 0.7468], ["O", 0.794, 0.5149, 0.7739], ["Y", 0.6941, 0.6756, 0.8651], ["Y", 0.9866, 0.4079, 0.8775], ["Y", 0.1817, 0.021, 0.9363], ["O", 0.0006, 0.6089, 0.8966], ["O", 0.6231, 0.4609, 0.8537], ["O", 0.2122, 0.2417, 0.911], ["Ga", 0.5174, 0.3305, 0.9481], ["Ga", 0.8565, 0.8661, 0.6608], ["O", 0.9853, 0.521, 0.9574], ["Y", 0.8635, 0.7348, 0.7848], ["O", 0.3891, 0.2625, 0.7327], ["Y", 0.1206, 0.1292, 0.872], ["O", 0.3909, 0.4164, 0.7831], ["O", 0.1937, 0.2089, 0.8276], ["Y", 0.9903, 0.3371, 0.6827], ["Y", 0.2498, 0.3806, 0.7406], ["Ga", 0.3364, 0.9937, 0.6663], ["O", 0.3312, 0.1456, 0.6487], ["Y", 0.342, 0.0417, 0.7364], ["O", 0.0757, 0.2228, 0.709], ["Ga", 0.3764, 0.5933, 0.7894], ["O", 0.7841, 0.2261, 0.7013], ["O", 0.1695, 0.8415, 0.9575], ["O", 0.0874, 0.2119, 0.7708], ["O", 0.6098, 0.3497, 0.9129], ["O", 0.8412, 0.6833, 0.6507], ["O", 0.8596, 0.2426, 0.9081], ["Y", 0.9315, 0.046, 0.7413], ["O", 0.6393, 0.6906, 0.7815], ["O", 0.2872, 0.8143, 0.742], ["O", 0.9824, 0.2245, 0.8546], ["O", 0.0148, 0.9966, 0.6426], ["Ga", 0.0134, 0.8478, 0.7177], ["O", 0.4072, 0.6199, 0.7486], ["O", 0.8436, 0.7938, 0.7396], ["O", 0.3107, 0.8596, 0.8503], ["O", 0.376, 0.5081, 0.7008], ["O", 0.9978, 0.6833, 0.7049], ["Y", 0.1538, 0.1313, 0.6769], ["Ga", 0.2739, 0.8108, 0.7823], ["O", 0.8231, 0.1526, 0.9628], ["Y", 0.4186, 0.3719, 0.8299], ["O", 0.1727, 0.8242, 0.648], ["O", 0.0205, 0.5238, 0.8374], ["Ga", 0.7213, 0.1748, 0.773], ["Y", 0.0148, 0.5315, 0.7585], ["Y", 0.3912, 0.6912, 0.8651], ["O", 0.9285, 0.0216, 0.898], ["O", 0.0811, 0.7233, 0.787], ["Y", 0.1393, 0.0649, 0.7913], ["Y", 0.6141, 0.6822, 0.7289], ["O", 0.997, 0.5119, 0.6511], ["Y", 0.825, 0.5476, 0.9303], ["O", 0.9998, 0.0124, 0.9583], ["Y", 0.3334, 0.6916, 0.7115], ["O", 0.3308, 0.6474, 0.6515], ["Ga", 0.5857, 0.288, 0.8746], ["Ga", 0.5037, 0.842, 0.9401], ["O", 0.829, 0.6932, 0.9608], ["Y", 0.7603, 0.0624, 0.8743], ["Y", 0.3387, 0.4746, 0.9256], ["O", 0.4783, 0.975, 0.6467], ["O", 0.7527, 0.3045, 0.8592], ["Y", 0.4644, 0.0746, 0.8244], ["O", 0.5014, 0.9897, 0.9598], ["O", 0.5163, 0.5169, 0.6463], ["O", 0.8872, 0.3313, 0.7858], ["O", 0.2031, 0.5244, 0.8975], ["O", 0.6772, 0.3385, 0.9631], ["O", 0.8457, 0.1617, 0.6503], ["Y", 0.0649, 0.7248, 0.8545], ["O", 0.1693, 0.3629, 0.9597], ["O", 0.5523, 0.2956, 0.8064], ["Y", 0.6672, 0.8907, 0.7999], ["O", 0.3618, 0.172, 0.9602], ["O", 0.3504, 0.5373, 0.8301], ["O", 0.2046, 0.9757, 0.6959], ["O", 0.6043, 0.2131, 0.7501], ["O", 0.548, 0.0928, 0.8865], ["O", 0.9368, 0.9438, 0.6953], ["Y", 0.6694, 0.1603, 0.9342], ["Y", 0.7993, 0.8503, 0.9332], ["O", 0.6529, 0.5095, 0.7053], ["O", 0.6951, 0.8527, 0.6485], ["O", 0.1878, 0.9558, 0.8912], ["O", 0.914, 0.949, 0.7967], ["O", 0.495, 0.4766, 0.9584], ["O", 0.4046, 0.1888, 0.8576], ["O", 0.368, 0.8176, 0.9073], ["O", 0.571, 0.8239, 0.7052], ["O", 0.477, 0.0636, 0.6966], ["O", 0.6455, 0.8481, 0.8491], ["Ga", 0.6656, 0.5224, 0.666], ["O", 0.1138, 0.4962, 0.7184], ["Y", 0.5608, 0.3845, 0.7651], ["Y", 0.1685, 0.6659, 0.9316], ["Y", 0.7895, 0.442, 0.8219], ["O", 0.6523, 0.0842, 0.8093], ["O", 0.8037, 0.7033, 0.9032], ["Y", 0.9995, 0.2, 0.9353], ["Y", 0.6497, 0.0098, 0.6777], ["Ga", 0.0224, 0.676, 0.6666], ["O", 0.6598, 0.9455, 0.915], ["Ga", 0.3536, 0.501, 0.6625], ["O", 0.6681, 0.3647, 0.6529], ["O", 0.1783, 0.5026, 0.7799], ["O", 0.6266, 0.802, 0.9622]]}, "structure_after_r2scan": {"lattice_angstrom": [[9.567, 5.524, 0.0], [-9.567, 5.524, 0.0], [0.0, 0.0, 46.075]], "sites_fractional": [["Ga", 0.002, 0.5, 0.6107], ["Ga", 0.1689, 0.8321, 0.6076], ["Ga", 0.0042, 0.0027, 0.6039], ["Ga", 0.169, 0.3327, 0.6097], ["Ga", 0.3341, 0.6677, 0.6118], ["Ga", 0.3354, 0.1652, 0.6094], ["Ga", 0.5028, 0.5005, 0.6064], ["Ga", 0.6687, 0.8355, 0.6085], ["Ga", 0.4989, 0.9974, 0.6078], ["Ga", 0.6671, 0.3337, 0.6124], ["Ga", 0.836, 0.6679, 0.607], ["Ga", 0.836, 0.1644, 0.6115], ["N", 0.1681, 0.6642, 0.5955], ["N", 0.3331, 0.9991, 0.5942], ["N", 0.1731, 0.1712, 0.5942], ["N", 0.3346, 0.501, 0.5955], ["N", 0.5002, 0.8301, 0.5952], ["N", 0.5027, 0.3321, 0.5955], ["N", 0.6705, 0.6689, 0.5946], ["N", 0.8341, 0.0013, 0.5938], ["N", 0.669, 0.1689, 0.5969], ["N", 0.8339, 0.4988, 0.5963], ["N", 0.002, 0.8308, 0.5937], ["N", 0.0019, 0.3338, 0.5966], ["Ga", 0.1671, 0.6657, 0.5531], ["Ga", 0.3333, 0.0001, 0.5523], ["Ga", 0.1689, 0.1688, 0.5522], ["Ga", 0.3328, 0.5005, 0.553], ["Ga", 0.4994, 0.8321, 0.5529], ["Ga", 0.5007, 0.3324, 0.553], ["Ga", 0.6674, 0.6677, 0.5521], ["Ga", 0.8324, 0.0007, 0.5522], ["Ga", 0.6676, 0.1678, 0.5538], ["Ga", 0.8332, 0.4989, 0.5532], ["Ga", 0.0005, 0.8324, 0.5516], ["Ga", 0.0, 0.3332, 0.5536], ["N", 0.0, 0.5, 0.5387], ["N", 0.1667, 0.8333, 0.5387], ["N", 0.0, 0.0, 0.5387], ["N", 0.1667, 0.3333, 0.5387], ["N", 0.3333, 0.6667, 0.5387], ["N", 0.3333, 0.1667, 0.5387], ["N", 0.5, 0.5, 0.5387], ["N", 0.6667, 0.8333, 0.5387], ["N", 0.5, 0.0, 0.5387], ["N", 0.6667, 0.3333, 0.5387], ["N", 0.8333, 0.6667, 0.5387], ["N", 0.8333, 0.1667, 0.5387], ["Ga", 0.0, 0.5, 0.4962], ["Ga", 0.1667, 0.8333, 0.4962], ["Ga", 0.0, 0.0, 0.4962], ["Ga", 0.1667, 0.3333, 0.4962], ["Ga", 0.3333, 0.6667, 0.4962], ["Ga", 0.3333, 0.1667, 0.4962], ["Ga", 0.5, 0.5, 0.4962], ["Ga", 0.6667, 0.8333, 0.4962], ["Ga", 0.5, 0.0, 0.4962], ["Ga", 0.6667, 0.3333, 0.4962], ["Ga", 0.8333, 0.6667, 0.4962], ["Ga", 0.8333, 0.1667, 0.4962], ["N", 0.1667, 0.6667, 0.4823], ["N", 0.3333, 1.0, 0.4823], ["N", 0.1667, 0.1667, 0.4823], ["N", 0.3333, 0.5, 0.4823], ["N", 0.5, 0.8333, 0.4823], ["N", 0.5, 0.3333, 0.4823], ["N", 0.6667, 0.6667, 0.4823], ["N", 0.8333, 1.0, 0.4823], ["N", 0.6667, 0.1667, 0.4823], ["N", 0.8333, 0.5, 0.4823], ["N", 0.0, 0.8333, 0.4823], ["N", 1.0, 0.3333, 0.4823], ["Ga", 0.1667, 0.6667, 0.4398], ["Ga", 0.3333, 1.0, 0.4398], ["Ga", 0.1667, 0.1667, 0.4398], ["Ga", 0.3333, 0.5, 0.4398], ["Ga", 0.5, 0.8333, 0.4398], ["Ga", 0.5, 0.3333, 0.4398], ["Ga", 0.6667, 0.6667, 0.4398], ["Ga", 0.8333, 1.0, 0.4398], ["Ga", 0.6667, 0.1667, 0.4398], ["Ga", 0.8333, 0.5, 0.4398], ["Ga", 0.0, 0.8333, 0.4398], ["Ga", 1.0, 0.3333, 0.4398], ["N", 0.0, 0.5, 0.426], ["N", 0.1667, 0.8333, 0.426], ["N", 0.0, 0.0, 0.426], ["N", 0.1667, 0.3333, 0.426], ["N", 0.3333, 0.6667, 0.426], ["N", 0.3333, 0.1667, 0.426], ["N", 0.5, 0.5, 0.426], ["N", 0.6667, 0.8333, 0.426], ["N", 0.5, 0.0, 0.426], ["N", 0.6667, 0.3333, 0.426], ["N", 0.8333, 0.6667, 0.426], ["N", 0.8333, 0.1667, 0.426], ["Ga", 0.0, 0.5, 0.3835], ["Ga", 0.1667, 0.8333, 0.3835], ["Ga", 0.0, 0.0, 0.3835], ["Ga", 0.1667, 0.3333, 0.3835], ["Ga", 0.3333, 0.6667, 0.3835], ["Ga", 0.3333, 0.1667, 0.3835], ["Ga", 0.5, 0.5, 0.3835], ["Ga", 0.6667, 0.8333, 0.3835], ["Ga", 0.5, 0.0, 0.3835], ["Ga", 0.6667, 0.3333, 0.3835], ["Ga", 0.8333, 0.6667, 0.3835], ["Ga", 0.8333, 0.1667, 0.3835], ["N", 0.1667, 0.6667, 0.3696], ["N", 0.3333, 1.0, 0.3696], ["N", 0.1667, 0.1667, 0.3696], ["N", 0.3333, 0.5, 0.3696], ["N", 0.5, 0.8333, 0.3696], ["N", 0.5, 0.3333, 0.3696], ["N", 0.6667, 0.6667, 0.3696], ["N", 0.8333, 1.0, 0.3696], ["N", 0.6667, 0.1667, 0.3696], ["N", 0.8333, 0.5, 0.3696], ["N", 0.0, 0.8333, 0.3696], ["N", 1.0, 0.3333, 0.3696], ["H", 0.3333, 1.0, 0.3474], ["H", 0.1667, 0.1667, 0.3474], ["H", 0.3333, 0.5, 0.3474], ["H", 0.5, 0.8333, 0.3474], ["H", 0.6667, 0.6667, 0.3474], ["H", 0.6667, 0.1667, 0.3474], ["H", 0.8333, 0.5, 0.3474], ["H", 0.0, 0.8333, 0.3474], ["H", 1.0, 0.3333, 0.3474], ["Ga", 0.9942, 0.5, 0.9972], ["Ga", 0.1643, 0.8324, 0.9983], ["Ga", 0.9956, 0.9998, 0.9997], ["Ga", 0.1653, 0.3388, 0.9992], ["Ga", 0.3337, 0.6659, 0.998], ["Ga", 0.334, 0.1671, 0.0016], ["Ga", 0.4998, 0.5011, 0.9994], ["Ga", 0.6586, 0.8291, 0.0009], ["Ga", 0.4962, 0.9975, 0.0004], ["Ga", 0.6698, 0.3351, 0.0034], ["Ga", 0.8315, 0.6705, 0.9995], ["Ga", 0.8295, 0.1644, 0.0019], ["N", 0.1657, 0.6654, 0.0119], ["N", 0.33, 0.9984, 0.0138], ["N", 0.1651, 0.1687, 0.0128], ["N", 0.3342, 0.502, 0.0133], ["N", 0.4938, 0.8312, 0.0145], ["N", 0.4995, 0.3345, 0.0144], ["N", 0.6634, 0.6648, 0.0143], ["N", 0.8293, 0.9957, 0.0143], ["N", 0.6622, 0.1642, 0.0151], ["N", 0.8345, 0.5052, 0.0143], ["N", 0.0006, 0.8359, 0.0134], ["N", 0.9972, 0.336, 0.0136], ["Ga", 0.1667, 0.6663, 0.055], ["Ga", 0.3327, 0.999, 0.0562], ["Ga", 0.166, 0.1671, 0.0558], ["Ga", 0.3338, 0.5009, 0.0558], ["Ga", 0.4987, 0.8326, 0.0564], ["Ga", 0.4998, 0.3341, 0.0567], ["Ga", 0.6664, 0.6661, 0.0563], ["Ga", 0.8329, 0.999, 0.0565], ["Ga", 0.6658, 0.1657, 0.0569], ["Ga", 0.8349, 0.5018, 0.0563], ["Ga", 0.0004, 0.8337, 0.0558], ["Ga", 0.0, 0.3348, 0.0559], ["N", 0.0, 0.5, 0.0703], ["N", 0.1667, 0.8333, 0.0703], ["N", 0.0, 0.0, 0.0703], ["N", 0.1667, 0.3333, 0.0703], ["N", 0.3333, 0.6667, 0.0703], ["N", 0.3333, 0.1667, 0.0703], ["N", 0.5, 0.5, 0.0703], ["N", 0.6667, 0.8333, 0.0703], ["N", 0.5, 0.0, 0.0703], ["N", 0.6667, 0.3333, 0.0703], ["N", 0.8333, 0.6667, 0.0703], ["N", 0.8333, 0.1667, 0.0703], ["Ga", 0.0, 0.5, 0.1127], ["Ga", 0.1667, 0.8333, 0.1127], ["Ga", 0.0, 0.0, 0.1127], ["Ga", 0.1667, 0.3333, 0.1127], ["Ga", 0.3333, 0.6667, 0.1127], ["Ga", 0.3333, 0.1667, 0.1127], ["Ga", 0.5, 0.5, 0.1127], ["Ga", 0.6667, 0.8333, 0.1127], ["Ga", 0.5, 0.0, 0.1127], ["Ga", 0.6667, 0.3333, 0.1127], ["Ga", 0.8333, 0.6667, 0.1127], ["Ga", 0.8333, 0.1667, 0.1127], ["N", 0.1667, 0.6667, 0.1266], ["N", 0.3333, 1.0, 0.1266], ["N", 0.1667, 0.1667, 0.1266], ["N", 0.3333, 0.5, 0.1266], ["N", 0.5, 0.8333, 0.1266], ["N", 0.5, 0.3333, 0.1266], ["N", 0.6667, 0.6667, 0.1266], ["N", 0.8333, 1.0, 0.1266], ["N", 0.6667, 0.1667, 0.1266], ["N", 0.8333, 0.5, 0.1266], ["N", 0.0, 0.8333, 0.1266], ["N", 1.0, 0.3333, 0.1266], ["Ga", 0.1667, 0.6667, 0.1691], ["Ga", 0.3333, 1.0, 0.1691], ["Ga", 0.1667, 0.1667, 0.1691], ["Ga", 0.3333, 0.5, 0.1691], ["Ga", 0.5, 0.8333, 0.1691], ["Ga", 0.5, 0.3333, 0.1691], ["Ga", 0.6667, 0.6667, 0.1691], ["Ga", 0.8333, 1.0, 0.1691], ["Ga", 0.6667, 0.1667, 0.1691], ["Ga", 0.8333, 0.5, 0.1691], ["Ga", 0.0, 0.8333, 0.1691], ["Ga", 1.0, 0.3333, 0.1691], ["N", 0.0, 0.5, 0.183], ["N", 0.1667, 0.8333, 0.183], ["N", 0.0, 0.0, 0.183], ["N", 0.1667, 0.3333, 0.183], ["N", 0.3333, 0.6667, 0.183], ["N", 0.3333, 0.1667, 0.183], ["N", 0.5, 0.5, 0.183], ["N", 0.6667, 0.8333, 0.183], ["N", 0.5, 0.0, 0.183], ["N", 0.6667, 0.3333, 0.183], ["N", 0.8333, 0.6667, 0.183], ["N", 0.8333, 0.1667, 0.183], ["Ga", 0.0, 0.5, 0.2255], ["Ga", 0.1667, 0.8333, 0.2255], ["Ga", 0.0, 0.0, 0.2255], ["Ga", 0.1667, 0.3333, 0.2255], ["Ga", 0.3333, 0.6667, 0.2255], ["Ga", 0.3333, 0.1667, 0.2255], ["Ga", 0.5, 0.5, 0.2255], ["Ga", 0.6667, 0.8333, 0.2255], ["Ga", 0.5, 0.0, 0.2255], ["Ga", 0.6667, 0.3333, 0.2255], ["Ga", 0.8333, 0.6667, 0.2255], ["Ga", 0.8333, 0.1667, 0.2255], ["N", 0.1667, 0.6667, 0.2394], ["N", 0.3333, 1.0, 0.2394], ["N", 0.1667, 0.1667, 0.2394], ["N", 0.3333, 0.5, 0.2394], ["N", 0.5, 0.8333, 0.2394], ["N", 0.5, 0.3333, 0.2394], ["N", 0.6667, 0.6667, 0.2394], ["N", 0.8333, 1.0, 0.2394], ["N", 0.6667, 0.1667, 0.2394], ["N", 0.8333, 0.5, 0.2394], ["N", 0.0, 0.8333, 0.2394], ["N", 1.0, 0.3333, 0.2394], ["H", 0.3333, 1.0, 0.2615], ["H", 0.1667, 0.1667, 0.2615], ["H", 0.3333, 0.5, 0.2615], ["H", 0.5, 0.8333, 0.2615], ["H", 0.6667, 0.6667, 0.2615], ["H", 0.6667, 0.1667, 0.2615], ["H", 0.8333, 0.5, 0.2615], ["H", 0.0, 0.8333, 0.2615], ["H", 1.0, 0.3333, 0.2615], ["Y", 0.0437, 0.302, 0.8087], ["Ga", 0.3489, 0.9554, 0.8858], ["O", 0.4063, 0.7788, 0.7987], ["O", 0.7346, 0.0195, 0.7591], ["O", 0.1857, 0.3335, 0.6507], ["O", 0.4909, 0.6169, 0.8934], ["Y", 0.6182, 0.2766, 0.7026], ["O", 0.3408, 0.666, 0.9563], ["O", 0.8565, 0.6755, 0.8338], ["O", 0.3077, 0.9974, 0.7887], ["O", 0.0981, 0.9702, 0.7473], ["O", 0.7858, 0.5075, 0.7746], ["Y", 0.678, 0.6671, 0.8646], ["Y", 0.982, 0.4051, 0.8773], ["Y", 0.1742, 0.0178, 0.9363], ["O", 0.9941, 0.6046, 0.8967], ["O", 0.6094, 0.451, 0.8545], ["O", 0.2065, 0.2397, 0.9106], ["Ga", 0.5103, 0.327, 0.9479], ["Ga", 0.853, 0.864, 0.6606], ["O", 0.9802, 0.5201, 0.9576], ["Y", 0.855, 0.7284, 0.7844], ["O", 0.3803, 0.2563, 0.7321], ["Y", 0.1132, 0.1235, 0.8721], ["O", 0.38, 0.405, 0.7829], ["O", 0.1821, 0.2031, 0.8274], ["Y", 0.9826, 0.3324, 0.6836], ["Y", 0.243, 0.3735, 0.7408], ["Ga", 0.3308, 0.9896, 0.6664], ["O", 0.3285, 0.1437, 0.6491], ["Y", 0.3334, 0.0352, 0.7365], ["O", 0.0674, 0.2168, 0.7091], ["Ga", 0.3706, 0.5869, 0.7906], ["O", 0.7759, 0.2217, 0.7021], ["O", 0.1652, 0.8407, 0.9578], ["O", 0.0775, 0.2016, 0.77], ["O", 0.6014, 0.3475, 0.9129], ["O", 0.8385, 0.681, 0.6508], ["O", 0.8538, 0.2434, 0.9082], ["Y", 0.9218, 0.0377, 0.7408], ["O", 0.6313, 0.6829, 0.7816], ["O", 0.2807, 0.8096, 0.7427], ["O", 0.9725, 0.2189, 0.8547], ["O", 0.0119, 0.9951, 0.6429], ["Ga", 0.0044, 0.8407, 0.7175], ["O", 0.3963, 0.613, 0.7496], ["O", 0.8327, 0.7862, 0.7392], ["O", 0.3011, 0.856, 0.8506], ["O", 0.3705, 0.5057, 0.7014], ["O", 0.9936, 0.6789, 0.7047], ["Y", 0.1502, 0.1295, 0.6772], ["Ga", 0.2659, 0.806, 0.7828], ["O", 0.8201, 0.1535, 0.9629], ["Y", 0.4089, 0.3628, 0.8293], ["O", 0.1691, 0.8217, 0.6481], ["O", 0.0033, 0.5176, 0.8376], ["Ga", 0.7087, 0.1635, 0.772], ["Y", 0.0077, 0.5226, 0.7608], ["Y", 0.3921, 0.6977, 0.8655], ["O", 0.923, 0.0201, 0.8985], ["O", 0.0738, 0.717, 0.7881], ["Y", 0.131, 0.0581, 0.7913], ["Y", 0.6026, 0.6746, 0.7291], ["O", 0.9946, 0.5091, 0.6514], ["Y", 0.8175, 0.5433, 0.9297], ["O", 0.9929, 0.0093, 0.9584], ["Y", 0.3236, 0.6856, 0.7125], ["O", 0.3267, 0.6442, 0.6516], ["Ga", 0.5737, 0.279, 0.875], ["Ga", 0.4976, 0.8395, 0.9398], ["O", 0.8238, 0.6902, 0.9603], ["Y", 0.7525, 0.063, 0.874], ["Y", 0.3323, 0.473, 0.9258], ["O", 0.4753, 0.9737, 0.6469], ["O", 0.7379, 0.2904, 0.8588], ["Y", 0.457, 0.0693, 0.8241], ["O", 0.4974, 0.9873, 0.9603], ["O", 0.5132, 0.5145, 0.6468], ["O", 0.8748, 0.3188, 0.7848], ["O", 0.1964, 0.5208, 0.8975], ["O", 0.6705, 0.3361, 0.9632], ["O", 0.8406, 0.1589, 0.6508], ["Y", 0.0516, 0.7188, 0.8544], ["O", 0.1633, 0.3588, 0.9599], ["O", 0.5437, 0.289, 0.8063], ["Y", 0.6554, 0.8814, 0.8002], ["O", 0.3545, 0.169, 0.9604], ["O", 0.3865, 0.5539, 0.8314], ["O", 0.1976, 0.971, 0.696], ["O", 0.5909, 0.2034, 0.7501], ["O", 0.5363, 0.0899, 0.8885], ["O", 0.9308, 0.9394, 0.6953], ["Y", 0.6636, 0.1573, 0.9344], ["Y", 0.7906, 0.8453, 0.932], ["O", 0.6469, 0.5044, 0.7053], ["O", 0.6909, 0.8501, 0.6487], ["O", 0.1769, 0.951, 0.8915], ["O", 0.906, 0.9426, 0.7976], ["O", 0.4881, 0.4728, 0.9587], ["O", 0.3925, 0.1784, 0.8576], ["O", 0.3607, 0.8165, 0.9076], ["O", 0.561, 0.8174, 0.7056], ["O", 0.4695, 0.0562, 0.697], ["O", 0.6365, 0.8498, 0.8498], ["Ga", 0.6629, 0.5195, 0.666], ["O", 0.1064, 0.489, 0.7205], ["Y", 0.5534, 0.3783, 0.7649], ["Y", 0.1617, 0.6637, 0.9314], ["Y", 0.7761, 0.4359, 0.8227], ["O", 0.6429, 0.0765, 0.8087], ["O", 0.7952, 0.6971, 0.902], ["Y", 0.9932, 0.1976, 0.9348], ["Y", 0.643, 0.0039, 0.6782], ["Ga", 0.0182, 0.6733, 0.6664], ["O", 0.6557, 0.9473, 0.9154], ["Ga", 0.35, 0.4986, 0.6629], ["O", 0.6652, 0.3621, 0.6529], ["O", 0.1695, 0.4917, 0.7839], ["O", 0.6221, 0.8008, 0.9621]]}, "definitions": "The barrier for holes is the channel's valence edge less the insulator's, and that for electrons is the insulator's conduction edge less the channel's. By our own rule, the glass's valence edge passes over one filled level for every 20 anions, which in oxides usually puts it 0.2 to 0.7 eV under the highest, and with nitrogen can put it further. Its conduction edge passes over up to as many empty levels that are spread over fewer than ten atoms.", "run_times": ["r²SCAN and HSE06 on the channel's crystal (4 atoms): 11 s on 16 vCPUs (Intel Xeon).", "melt, quench and vibrations of the glass with PET-MAD, 6 runs (100 atoms): 1,458 to 2,044 s each on 4 vCPUs (AMD EPYC).", "r²SCAN relaxation of the glass in the DFT code, 6 runs (100 atoms): 153 to 437 s each on 16 vCPUs (AMD EPYC, Intel Xeon).", "levels of the glass in the DFT code, once with HSE06 and twice with dielectric-dependent PBE0, 6 runs (100 atoms): 248 to 917 s each on 16 vCPUs (AMD EPYC, Intel Xeon).", "melt and quench of the insulator on the channel with PET-MAD, 10 runs (287 atoms): 673 to 2,195 s each on 16 vCPUs (AMD EPYC, Intel Xeon).", "r²SCAN relaxation of the stack in the DFT code, 10 runs (377 atoms): 387 to 1,108 s each on 16 vCPUs (Intel Xeon)."]}